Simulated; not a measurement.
{"formula": "KN3", "space_group": "I4/mcm", "property": "relaxed structure and ground state", "method": {"name": "BLYP", "program": "dft", "in_general": "The crystal is relaxed with density functional theory in a plane-wave PAW code, using BLYP, a GGA functional, with spin. DFT starts from a learned potential's guess (PET-MAD or PET-OMat) where that lies near the starting structure, and from the starting structure too where the guess goes far. A few collinear magnetic orders are tried wherever a moment survives, and the relaxation keeps the starting symmetry unless such an order lowers it. All this is at 0 K, for perfectly ordered crystals, without zero-point energy, spin–orbit coupling, a Hubbard U or long-range dispersion forces."}, "values": {"volume_Å3_per_atom": 18.14, "density_g_per_cm3": 1.86, "formation_energy_eV_per_atom": -0.054, "band_gap_eV": 4.07, "least_direct_gap_eV": 4.07, "magnetic_order": "none"}, "structure": {"cell": {"a": 6.278, "c": 7.363}, "sites": [["K", "4a", 0, 0, 0.25], ["N", "4d", 0, 0.5, 0], ["N", "8h", 0.1336, 0.6336, 0]], "relaxed_in": "BLYP", "starting_structure": "a measured one from the Crystallography Open Database", "before_relaxation": {"space_group": "I4/mcm", "cell": {"a": 6.094, "c": 7.056}, "sites": [["K", "4a", 0, 0, 0.25], ["N", "4d", 0, 0.5, 0], ["N", "8h", 0.133, 0.633, 0]]}}, "measured": ["Measured at an unlisted temperature: a = 6.094 Å and c = 7.056 Å (Frevel, Journal of the American Chemical Society, 1936; COD 1010391). Cells that old were often given in kX units, and so may be 0.2% too short. The relaxed volume is 10.8% larger. In the measured cell, the relaxed fractional coordinates put every atom within 0.01 Å of its measured place."], "notes_on_the_results": {"notes": ["Relaxed KN₃: space group I4/mcm, 8 atoms in the primitive cell, 18.14 Å³ per atom, 1.86 g/cm³", "Neighbours: K has 8 N at 3.06 Å [KN₈ square antiprism; 8 more N at 3.64 Å]. N1 has 2 N at 1.19 Å (180° apart). N2 has 1 N at 1.19 Å and 4 K at 3.06 Å. The shortest K–K distance is 3.68 Å.", "Formation energy: −0.054 eV per atom, from bcc K (space group Im-3m) and N₂ molecules.", "Magnetism: no moments survive from a start with parallel spins.", "Band gap (BLYP): 4.07 eV, direct, at the zone-boundary point k = (0, 0, 1). Here k is in the reciprocal axes of the conventional cell."]}, "run_times": {"this_calculation": ["BLYP single point, 2 runs (8 atoms): 2 s (4×4×4 k-mesh, spin-polarised) and 3 s (7×7×7 k-mesh) on 4 vCPUs (AMD EPYC).", "BLYP relaxation (8 atoms, 4×4×4 k-mesh, 7 steps): 6 s on 4 vCPUs (AMD EPYC).", "BLYP single point with band energies, 3 runs (8 atoms, 75 k-points): from 1 s (bands at 11 k-points) to 5 s (bands at 19 k-points) on 4 vCPUs (AMD EPYC), summing to 9 s.", "Together these used 80 vCPU-seconds."]}}